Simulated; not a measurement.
{"formula": "Er4O3Br4", "space_group": "Pmm2", "property": "refractive index and optical absorption", "method": {"name": "r²SCAN+rVV10 by independent particles, moved to HSE06's gap, without excitons, local fields, phonons or spin–orbit coupling", "program": "our DFT code", "known_error": "We have no test with 4f electrons held in the core, and in our tests on 54 other crystals with direct gaps over 1.2 eV, it missed the refractive index measured below the gap by 3% on average."}, "notes": ["Local fields would lower the index and the absorption most for light polarised perpendicular to its layers. In our tests on four layered semiconductors, that index less the one within the layers was 0.2 to 0.6 too high, so a large birefringence may be half the real one, and a small one many times too small or of the wrong sign. The 4f electrons of Er are held in the core, so every transition from or to them is missing, and the real crystal can absorb light below these onsets.", "The onsets share the error of HSE06's gap. In our tests on six semiconductors with 4f electrons in the core, HSE06's gap was narrower than the measured one, mostly an edge of absorption, by 0.35 eV on average and by up to 0.6.", "Coordinates of k are in the reciprocal axes of the conventional cell.", "The remaining notes are on the crystal's structure and ground state.", "Er is calculated as trivalent, with its 4f electrons held in the core, so their moment and levels are left out. Its PAW file is pslibrary's, regenerated with an added f projector that was set by agreement with VASP.", "The gap in r²SCAN+rVV10 is typically 20 to 30% too narrow, by our tests."], "structure": {"cell": {"a": 3.72, "b": 7.456, "c": 8.318}, "sites": [["Er", "1a", 0, 0, 0], ["Er", "1b", 0, 0.5, 0.0077], ["Er", "2h", 0.5, 0.2519, 0.7288], ["O", "1c", 0.5, 0, 0.8655], ["O", "2g", 0, 0.2583, 0.8663], ["Br", "1a", 0, 0, 0.5353], ["Br", "1b", 0, 0.5, 0.5391], ["Br", "2h", 0.5, 0.2487, 0.1968]], "relaxed_in": "r²SCAN+rVV10", "starting_structure": "a calculated one from the Open Quantum Materials Database"}, "values": {"refractive_index_at_long_wavelengths": 2.23, "electronic_permittivity": 4.99, "refractive_index_at_589_nm": 2.57, "refractive_index_at_589_nm_by_polarisation": {"along a": 2.72, "along b": 2.54, "along c": 2.44}, "birefringence_at_long_wavelengths": 0.156, "birefringence_at_589_nm": 0.279, "abbe_number": null, "onset_of_direct_absorption_at_1_per_μm_eV": 2.18, "onset_above_band_gap_eV": 0.57, "onset_of_direct_absorption_at_10_per_μm_eV": 2.42, "direct_absorption_at_589_nm_per_μm": 0, "efficiency_of_an_ideal_solar_cell_0.5_μm_thick_by_direct_absorption_percent": 12.9}, "ground_state": {"method": "r²SCAN+rVV10", "program": "our DFT code", "energy_above_hull_meV_per_atom": 0, "magnetic_order_without_4f_moments": "none"}, "notes_on_the_results": {"notes": ["Every transition is moved up by 0.47 eV, which makes the least direct gap 2.15 eV, as in HSE06. The band gap in HSE06 is 1.60 eV, and without phonons nothing is absorbed between the two.", "The transition across r²SCAN+rVV10's least direct gap, at a point near k = (0.37, 0, 0), is weak: its Kane energy 2|p|²/m is 0.21 eV, as a mean over polarisations (0.00 along a, 0.63 along b and 0.00 along c). No transition at that point up to 3.0 eV higher has a mean Kane energy of 1 eV.", "Some polarisation reaches 1 per μm at 2.15 eV, and at 2.37 eV all of them do, a spread of 0.21 eV. By axis, it is first reached at 2.25 eV along a, 2.15 eV along b and 2.37 eV along c.", "Up to 9 eV, the mean ε₂, smoothed by 0.1 eV, has peaks of 3.9 at 2.6 eV and 1.9 at 4.0 eV.", "The mean index rises by 0.0950 from 656 to 486 nm, for an Abbe number of 16.6, which doesn't count, since the crystal absorbs at or near those wavelengths.", "Sunlight (AM1.5G) offers 25.4 mA/cm² above the band gap of 1.60 eV, of which a film 500 nm thick on a mirror, with no reflection at its front, absorbs 10.9 by direct transitions. With only the radiative loss of a perfect absorber with that gap, a film's efficiency would be 12.9%. With so indirect a gap a real film also absorbs with a phonon's help, as silicon does, and could be far more efficient."]}, "run_times": {"this_property": ["Our DFT code, HSE06 single point with band energies (11 atoms, 72 k-points, bands at 6 k-points): 3.6 min on 16 vCPUs (Intel Xeon).", "Our DFT code, r²SCAN+rVV10 single point with independent-particle optics (11 atoms, 72 k-points, 110 bands, k·p interpolation between the k-points): 79 s on 4 vCPUs (Intel Xeon).", "Our DFT code, r²SCAN+rVV10 single point with independent-particle optics (11 atoms, 72 k-points, 1 k-point for the optics, 39 empty bands): 42 s on 4 vCPUs (Intel Xeon).", "Together these used 65 vCPU-minutes."]}}